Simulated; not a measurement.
{"formula": "Li4Ca5Pt4", "space_group": "I4/m", "property": "relaxed structure and formation energy", "method": {"name": "r²SCAN", "program": "our DFT code", "known_error": "On alloys and other crystals with few anions or none in our tests, it missed measured formation enthalpies by 0.05 eV per atom and volumes by 1.5% on average. Its competing phases and elements may have used any of our builds. Put on one zero, their energies agreed within 0.13 meV per atom in nine of ten, but about one magnetic run in fifty ended in another state."}, "notes": ["A learned potential took the relaxation's first steps, and DFT finished it. No distortion of lower symmetry was looked for, except any that an order of spins or orbitals brings, so the crystal may be unstable against one.", "The values with spin–orbit coupling rest on a further run, with no atom moved. All the others leave it out. In our tests on six compounds, our DFT code and VASP differed by 0.01 eV per atom on average in the coupling's effect on the formation energy.", "The hull is built from a list of measured and predicted phases of these elements, in the same method. Most of those were relaxed by a learned potential and then loosely by DFT, which in a few left the potential's cell as it was.", "In our tests the cohesive energies of 22 transition metals missed by 0.4 eV per atom on average, and a compound carries its elements' errors in proportion.", "The states at the Fermi level are averaged over about 0.1 eV.", "A label such as Ca1 counts that element's sites, in the structure's order.", "The formation energy is relative to bcc Li, fcc Ca and fcc Pt.", "Our list of phases has no other structure of this formula, so none was compared."], "structure": {"cell": {"a": 11.45, "c": 4.203}, "sites": [["Li", "8h", 0.1056, 0.422, 0], ["Ca", "2a", 0, 0, 0], ["Ca", "8h", 0.2899, 0.6285, 0], ["Pt", "8h", 0.0606, 0.7484, 0]], "relaxed_in": "r²SCAN", "before_relaxation": {"source": "a calculated one from the Alexandria database", "space_group": "I4/m", "cell": {"a": 11.519, "c": 4.218}, "sites": [["Li", "8h", 0.1052, 0.4227, 0], ["Ca", "2a", 0, 0, 0], ["Ca", "8h", 0.2904, 0.6291, 0], ["Pt", "8h", 0.0597, 0.7474, 0]]}}, "values": {"formation_energy_eV_per_atom": -0.691, "energy_above_hull_meV_per_atom": 19, "cohesive_energy_eV_per_atom": 3.73, "band_gap_eV": 0.0, "states_at_fermi_level_per_eV_per_atom": 0.4, "unenhanced_sommerfeld_coefficient_mJ_per_K2_per_mol_of_atoms": 0.94, "density_g_per_cm3": 6.08, "volume_Å3_per_atom": 21.19, "magnetic_order": "none", "formation_energy_with_spin_orbit_eV_per_atom": -0.652, "band_gap_with_spin_orbit_eV": 0.0, "states_at_fermi_level_with_spin_orbit_per_eV_per_atom": 0.41, "dimensions_of_bonding": 3, "is_polar": false, "nearest_neighbours_Å": {"Li–Pt": 2.67, "Ca–Pt": 2.96}, "neighbours": {"Li": "3 Pt (2 at 2.67 and 1 at 2.73 Å), 5 Li (4 at 2.99 and 1 at 3.01 Å) and 4 Ca (1 at 3.17, 2 at 3.22 and 1 at 3.40 Å)", "Ca1": "4 Pt at 2.96 Å and 8 Ca at 3.52 Å [distorted cuboctahedron]", "Ca2": "5 Pt (1 at 2.96, 2 at 3.05 and 2 at 3.06 Å), 4 Li (1 at 3.17, 2 at 3.22 and 1 at 3.40 Å) and 4 Ca (2 at 3.52 and 2 at 3.61 Å)", "Pt": "3 Li (2 at 2.67 and 1 at 2.73 Å) and 6 Ca (2 at 2.96, 2 at 3.05 and 2 at 3.06 Å)"}, "lowest_mixture_of_other_formulas": [{"formula": "Li2CaPt", "space_group": "Pmmn", "share_of_atoms": 0.487, "formation_energy_eV_per_atom": -0.572, "structure_is_from": "Alexandria"}, {"formula": "LiCa2Pt2", "space_group": "Immm", "share_of_atoms": 0.321, "formation_energy_eV_per_atom": -0.885, "structure_is_by_analogy": true}, {"formula": "Ca7Pt3", "space_group": "Pnma", "share_of_atoms": 0.192, "formation_energy_eV_per_atom": -0.769, "structure_is_by_analogy": true}], "energy_above_that_mixture_meV_per_atom": 19}, "notes_on_the_results": {"notes": ["The relaxed crystal is itself among the listed phases, one from Alexandria.", "No lower state came from starting with parallel spins."]}, "run_times": {"relaxation_and_ground_state": ["The learned potential PET-MAD, first guess at the structure, which DFT may not use (13 atoms): 18 s on 4 vCPUs (Intel Xeon).", "Our DFT code, r²SCAN single point, 2 runs (13 atoms): 17 s (135 k-points, light settings) and 28 s (48 k-points, spin-polarised) on 4 vCPUs (Intel Xeon).", "Our DFT code, r²SCAN single point, 3 runs (13 atoms): from 9 s (135 k-points, spin-polarised, light settings) to 13 s (324 k-points) on 16 vCPUs (Intel Xeon), summing to 34 s.", "Our DFT code, r²SCAN relaxation (13 atoms, 160 k-points, 4 steps): 10 s on 16 vCPUs (Intel Xeon).", "Our DFT code, r²SCAN single point with band energies (13 atoms, 160 k-points, bands at 114 k-points): 22 s on 16 vCPUs (Intel Xeon).", "Our DFT code, r²SCAN single point with density of states (13 atoms, 81 k-points, 648-point k-mesh for the density of states): 13 s on 16 vCPUs (Intel Xeon).", "Our DFT code, r²SCAN+SOC single point with density of states (13 atoms, 81 k-points, 648-point k-mesh for the density of states): 56 s on 16 vCPUs (AMD EPYC).", "Together these used 40 vCPU-minutes."]}}